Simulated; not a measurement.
{"formula": "Sc2Se3", "space_group": "P-1", "property": "Bader charges", "method": {"name": "r²SCAN, with Bader's analysis of the density", "program": "our DFT code", "known_error": "In our tests on over 100 crystals, our DFT code's and VASP's mean charges of an element differed by 0.01 e in the median, and by about 0.3 e at most, in perchlorates, where our DFT code's match a calculation with all the electrons."}, "notes": ["A Bader charge is not an oxidation state: in a salt it's usually smaller, and in an alloy it also counts how the atoms share the space.", "Our own script averages the atoms' charges, and gives any maximum of the density on a bond between two like atoms of a non-metal or metalloid to those atoms.", "The remaining notes are on the crystal's structure and ground state.", "The gap in r²SCAN is typically 20 to 30% too narrow, by our tests."], "caution": "The crystal's structure or ground state is in some doubt; see the notes after the results.", "values": {"mean_charges_e": {"Sc": 1.81, "Se": -1.2}, "mean_basin_volumes_Å3": {"Sc": 10.7, "Se": 33.5}}, "structure": {"cell": {"a": 6.676, "b": 6.679, "c": 12.823, "alpha": 94.93, "beta": 94.99, "gamma": 120.01}, "sites": [["Sc", "1a", 0, 0, 0], ["Sc", "1h", 0.5, 0.5, 0.5], ["Sc", "2i", 0.0821, 0.7482, 0.2461], ["Sc", "2i", 0.172, 0.8389, 0.5165], ["Sc", "2i", 0.3324, 0.6661, 0], ["Se", "2i", 0.0407, 0.3794, 0.1235], ["Se", "2i", 0.1358, 0.1169, 0.3785], ["Se", "2i", 0.198, 0.5216, 0.6213], ["Se", "2i", 0.2875, 0.2924, 0.8784], ["Se", "2i", 0.3688, 0.0352, 0.1216], ["Se", "2i", 0.441, 0.7837, 0.3787]], "relaxed_in": "r²SCAN", "starting_structure": "a guess, made by putting other elements into another crystal's structure, and relaxing or resizing it with learned potentials"}, "ground_state": {"method": "r²SCAN", "program": "our DFT code", "energy_above_hull_meV_per_atom": 9, "magnetic_order": "none"}, "notes_on_the_results": {"notes": ["The remaining notes are on the crystal's structure and ground state.", "The crystal lies 9 meV per atom above another structure of this formula, one from the Materials Project in space group Fddd."]}, "run_times": {"this_property": ["Our DFT code, r²SCAN single point with Bader charges (20 atoms, 96 k-points): 27 s on 16 vCPUs (AMD EPYC)."]}}